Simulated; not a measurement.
{"formula": "HfV4B2", "space_group": "Cmmm", "property": "Bader charges", "method": {"name": "r²SCAN, with Bader's analysis of the density", "program": "our DFT code", "known_error": "In our tests on over 100 crystals, our DFT code's and VASP's mean charges of an element differed by 0.01 e in the median, and by about 0.3 e at most, in perchlorates, where our DFT code's match a calculation with all the electrons."}, "notes": ["A Bader charge is not an oxidation state: in a salt it's usually smaller, and in an alloy it also counts how the atoms share the space.", "Our own script averages the atoms' charges, and gives any maximum of the density on a bond between two like atoms of a non-metal or metalloid to those atoms.", "Electrons between the atoms, as in an electride, count as an atom's unless the density has a maximum there.", "The values leave out spin–orbit coupling."], "caution": "The crystal's structure or ground state is in some doubt; see the notes after the results.", "values": {"mean_charges_e": {"Hf": 1.65, "V": 0.31, "B": -1.45}, "mean_basin_volumes_Å3": {"Hf": 12.5, "V": 11.9, "B": 11.8}}, "structure": {"cell": {"a": 3.407, "b": 14.444, "c": 3.408}, "sites": [["Hf", "2a", 0, 0, 0], ["V", "4i", 0, 0.3294, 0], ["V", "4j", 0, 0.1702, 0.5], ["B", "4j", 0, 0.4389, 0.5]], "relaxed_in": "r²SCAN", "starting_structure": "a calculated one from the Alexandria database"}, "ground_state": {"method": "r²SCAN", "program": "our DFT code", "energy_above_hull_meV_per_atom": 81, "magnetic_order": "ferrimagnetic", "kind_of_order_is_decided_in_this_method": false}, "notes_on_the_results": {"notes": ["The remaining notes are on the crystal's structure and ground state.", "The magnetic order is undecided, since the lowest states are too close to rank with confidence. DFT often gives a metal weak moments that the real one lacks, so this one's may not be real."]}, "run_times": {"this_property": ["Our DFT code, r²SCAN single point with Bader charges (7 atoms, 1,024 k-points, spin-polarised): 2.2 min on 16 vCPUs (AMD EPYC)."]}}